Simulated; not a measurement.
{"formula": "Ca2FePdN", "space_group": "P4/mmm", "property": "magnetic ground state among collinear orders", "method": {"name": "r²SCAN", "program": "dft", "known_error": "On metals of V to Ni other than oxides and halides in our tests, it told rightly whether a magnet has a net moment or is an antiferromagnet in 82 of 96, made strong magnets' net moments 14% too large on average, and gave moments to 13 of 22 that have no magnetic order. Its competing phases and elements may have used any of our builds. Put on one zero, their energies agreed within 0.13 meV per atom in nine of ten, but about one magnetic run in fifty ended in another state."}, "notes": ["The moments are spins alone, and a site's is that within a sphere whose radius is about 0.4 of its atom's shortest bond.", "Plain r²SCAN's moments in the antiferromagnetic metals that we tested were about right where the measured ones are large, but 1 to 2 μB too high where those are about 2 μB or less. Plain r²SCAN also gives moments, small or large, to many metals that have no magnetic order.", "r²SCAN puts the magnetic metals Cr, Fe and Co too low in energy beside many of their compounds, so this crystal's energy above the hull may be too high."], "caution": "Some of these results are doubtful; see the notes after them.", "structure": {"cell": {"a": 4.982, "c": 3.647}, "sites": [["Ca", "2e", 0, 0.5, 0.5], ["Fe", "1a", 0, 0, 0], ["Pd", "1c", 0.5, 0.5, 0], ["N", "1b", 0, 0, 0.5]], "relaxed_in": "r²SCAN", "starting_structure": "a calculated one from the Alexandria database"}, "values": {"magnetic_order": "antiferromagnetic", "kind_of_order_is_decided_in_this_method": true, "net_moment_μB_per_formula_unit": 0.0, "site_moments_μB": {"Fe": [2.3, -2.3]}, "list_of_orders": [{"order": "spins opposed in all of the Fe–Fe pairs at 3.74 Å, 3/4 at 4.94 Å and half at 6.99 Å", "energy_meV_per_magnetic_atom": -354}, {"order": "spins opposed in all of the Fe–Fe pairs at 3.74 Å, half at 4.94 Å and all at 6.99 Å", "energy_meV_per_magnetic_atom": -241}, {"order": "spins opposed in all of the Fe–Fe pairs at 3.74 Å, 1/4 at 4.94 Å and half at 6.99 Å", "energy_meV_per_magnetic_atom": -239}, {"order": "spins opposed in all of the Fe–Fe pairs at 3.74 Å, half at 4.94 Å and half at 6.99 Å", "energy_meV_per_magnetic_atom": -238}, {"order": "the ground state's order (spins opposed in all of the Fe–Fe pairs at 3.74 Å, all at 4.94 Å and none at 6.99 Å)", "energy_meV_per_magnetic_atom": -211}, {"order": "parallel spins", "energy_meV_per_magnetic_atom": 0}]}, "ground_state": {"method": "r²SCAN", "program": "dft", "energy_above_hull_meV_per_atom": 47}, "notes_on_the_results": {"notes": ["By their coarse meshes of k-points, the list's energies can be several meV off.", "Spins are opposed in all of the Fe–Fe pairs at 3.65 Å and in all at 4.98 Å. The spins form alternating (111) layers, 2.5 Å apart. The pairs that N bridges at over 140° are Fe–N–Fe at 3.65 Å (180°), all opposed.", "This is the lowest state found from 11 collinear starts. The list's distances and energies, per Fe, are from rougher runs with fewer k-points, on the structure relaxed from parallel spins. With the two compared states relaxed and with the full k-points, this state lies 405 meV per Fe below parallel spins. The order that is lowest in the list ends 5.1 meV per Fe above this one. The list leaves out further states, from −232 up."]}}